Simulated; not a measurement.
{"formula": "Pb3O4", "space_group": "P4_2/mbc", "property": "relaxed structure and ground state", "method": {"name": "PBEsol", "program": "VASP 6.6.1", "in_general": "The crystal is relaxed with density functional theory in VASP, a plane-wave PAW code, using PBEsol, a GGA functional, with spin. DFT starts from a learned potential's guess (PET-MAD or PET-OMat) where that lies near the starting structure, and from the starting structure too where the guess goes far. A few collinear magnetic orders are tried wherever a moment survives, and the relaxation keeps the starting symmetry unless such an order lowers it. All this is at 0 K, for perfectly ordered crystals, without zero-point energy, spin–orbit coupling, a Hubbard U or long-range dispersion forces. VASP gives the energies, forces and stresses, and our own optimiser moves the atoms and the cell, with the stress corrected for the finite cutoff.", "caveats": ["Spin–orbit coupling, which is left out, may narrow or close this gap. In our tests on 186 insulators with lead, pooled over methods from PBE and r²SCAN to hybrids and G₀W₀, it took 0.3 eV off the gap in the median, and up to 1.4."]}, "values": {"volume_Å3_per_atom": 18.66, "density_g_per_cm3": 8.72, "formation_energy_eV_per_atom": -1.046, "band_gap_eV": 1.16, "least_direct_gap_eV": 1.24, "magnetic_order": "none"}, "structure": {"cell": {"a": 8.844, "c": 6.679}, "sites": [["Pb", "4d", 0, 0.5, 0.25], ["Pb", "8h", 0.1433, 0.1637, 0], ["O", "8g", 0.3278, 0.8278, 0.25], ["O", "8h", 0.0931, 0.637, 0]], "relaxed_in": "PBEsol", "starting_structure": "a measured one from the Crystallography Open Database", "before_relaxation": {"space_group": "P4_2/mbc", "cell": {"a": 8.811, "c": 6.563}, "sites": [["Pb", "4d", 0, 0.5, 0.25], ["Pb", "8h", 0.14, 0.163, 0], ["O", "8g", 0.329, 0.829, 0.25], ["O", "8h", 0.096, 0.637, 0]]}}, "measured": ["Measured at 293 K: a = 8.811 Å and c = 6.563 Å (Gavarri and Weigel, Journal of Solid State Chemistry, 1975; COD 9012124). The relaxed volume is 2.5% larger. In the measured cell, the relaxed fractional coordinates put every atom within 0.03 Å of its measured place."], "notes_on_the_results": {"notes": ["Relaxed Pb₃O₄: space group P4_2/mbc, 28 atoms in the primitive cell, 18.66 Å³ per atom, 8.72 g/cm³", "Neighbours: Pb1 has 6 O (2 at 2.15 and 4 at 2.22 Å) [PbO₆ octahedron, angles 83 to 99°]. Pb2 has 4 O (2 at 2.23, 1 at 2.34 and 1 at 2.73 Å) [PbO₄, all to one side, with angles of 71, 87, 97 and 146°]. O1 has 3 Pb (1 at 2.15 and 2 at 2.23 Å). O2 has 4 Pb (2 at 2.22, 1 at 2.34 and 1 at 2.73 Å). The shortest Pb–Pb distance is 3.34 Å.", "Formation energy: −1.046 eV per atom, from fcc Pb (space group Fm-3m) and O₂ molecules.", "Magnetism: no moments survive from a start with parallel spins.", "Band gap (PBEsol): 1.16 eV, indirect, from M to Γ. The least direct gap is 1.24 eV, at Γ. Spin–orbit coupling, which is left out, may narrow or close this gap. In our tests on 186 insulators with lead, pooled over methods from PBE and r²SCAN to hybrids and G₀W₀, it took 0.3 eV off the gap in the median, and up to 1.4."]}, "run_times": {"this_calculation": ["VASP, PBEsol single point, 2 runs (28 atoms): 2.1 min (54 k-points) and 2.2 min (8 k-points, spin-polarised, light settings) on 32 vCPUs (AMD EPYC).", "The learned potential PET-OMat, finite-difference Hessian to precondition DFT's relaxation (28 atoms): 14 s on 4 vCPUs (Intel Xeon).", "VASP, PBEsol relaxation (28 atoms, 8 k-points, 4 steps): 5.1 min on 32 vCPUs (AMD EPYC).", "VASP, PBEsol single point with band energies (28 atoms, 16 k-points, bands at 34 k-points): 4.3 min on 32 vCPUs (AMD EPYC).", "Together these used 7.3 vCPU-hours."]}}